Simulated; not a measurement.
{"formula": "Zn5Ga12Al2", "space_group": "C2/m", "property": "orbital make-up of the electronic states", "method": {"name": "r²SCAN, with Löwdin's projections of the states", "program": "our DFT code", "known_error": "In our tests on 61 crystals, our DFT code and VASP agreed within 0.05 eV on a centre and 1 point on a share nine times in ten, but another choice of orbitals often changes a share by 10 to 60% of itself, and typically moves a centre by 0.1 eV, or by 0.3 for an early metal's d and 0.7 for a metal's p."}, "notes": ["Our DFT code projects the states on free atoms' orbitals, made orthogonal by Löwdin's method, and our own script averages over energy, so counts and shares are approximate.", "A shell's centre is the mean energy of the middle 80% of its filled states, over all its element's atoms, and its marks are the means around their 10% and 90% points. Its count includes its share of the bonds, so a formally empty shell has one too.", "In our tests against measurement (in arXiv:1505.05245 and arXiv:2007.11150), r²SCAN put the d states of Zn and Cd 1.6 to 3.2 eV too high.", "Energies are from the Fermi level, and states are counted down to −17 eV. A shell may have gaps between its marks, so its centre is a mean and needn't be a level. Weight in a distant band can pull a mark far out, and the centre too.", "Densities of states are of both spins, and are converged to about 5%, except beside narrow peaks and in dips. Those at the Fermi level are averaged over about 0.1 eV, so beside a steep edge they take in its tail.", "The rest of the states lies in shells that aren't named, such as most elements' outer s, or in no orbital, as between the atoms. Most metals' empty p shells aren't projected on, so their neighbours' counts and shares take in part of that weight."], "structure": {"cell": {"a": 15.731, "b": 6.079, "c": 8.456, "beta": 120.52}, "sites": [["Zn", "2a", 0, 0, 0], ["Zn", "4i", 0.3392, 0, 0.946], ["Zn", "4i", 0.3517, 0, 0.4809], ["Ga", "4i", 0.0535, 0, 0.7783], ["Ga", "4i", 0.4762, 0, 0.8233], ["Ga", "8j", 0.1785, 0.2115, 0.3112], ["Ga", "8j", 0.1902, 0.2726, 0.8141], ["Al", "4h", 0, 0.2625, 0.5]], "relaxed_in": "r²SCAN", "starting_structure": "a calculated one from the Alexandria database"}, "values": {"filled_shells": {"Zn 3d": {"electrons_per_atom": 9.9, "centre_eV": -7.82, "lower_mark_eV": -8.2, "upper_mark_eV": -7.3}, "Ga 4s": {"electrons_per_atom": 1.3, "centre_eV": -6.01, "lower_mark_eV": -9.9, "upper_mark_eV": -1.5}, "Ga 4p": {"electrons_per_atom": 2.2, "centre_eV": -3.71, "lower_mark_eV": -8.6, "upper_mark_eV": -0.6}, "Al 3p": {"electrons_per_atom": 2.0, "centre_eV": -4.01, "lower_mark_eV": -8.9, "upper_mark_eV": -0.7}}, "states_at_the_fermi_level_per_eV_per_atom": 0.3, "mean_states_per_eV_per_atom_in_ranges_from_the_fermi_level": {"−1.5 to 0 eV": 0.37, "−0.3 to 0 eV": 0.33, "0 to 0.3 eV": 0.28, "0 to 1.5 eV": 0.3}, "shares_at_the_fermi_level_percent": {"Ga 4p": 64, "Ga 4s": 14, "Al 3p": 9, "Zn 3d": 1, "the rest": 11}, "states_at_the_fermi_level_per_eV_per_atom_of_its_element": {"Zn 3d": 0.014, "Ga 4s": 0.068, "Ga 4p": 0.3, "Al 3p": 0.26}}, "ground_state": {"method": "r²SCAN", "program": "our DFT code", "energy_above_hull_meV_per_atom": 108, "magnetic_order": "none"}, "notes_on_the_results": {"notes": ["Within 1.5 eV of the Fermi level the density of states, per eV and atom and averaged over about 0.1 eV, is highest (0.40) at −0.80 eV. Within 1.5 eV of the Fermi level it is lowest (0.26) at +0.25 eV."]}, "run_times": {"this_property": ["Our DFT code, r²SCAN single point with density of states (19 atoms, 245 k-points, 1,296-point k-mesh for the density of states): 1.7 min on 16 vCPUs (AMD EPYC)."]}}